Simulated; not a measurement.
{"formula": "Sr3Cr2MoO9", "space_group": "P-3m1", "property": "band gap", "method": {"name": "HSE06, without phonons or spin–orbit coupling", "program": "dft", "known_error": "In our tests on 44 magnetic insulators of 3d metals, HSE06 missed the measured gap, mostly an edge of absorption, by 0.7 eV on average, and was usually too wide."}, "notes": ["The remaining notes are on the crystal's structure and ground state.", "r²SCAN+U can choose the wrong magnetic order, or give one to a crystal that really has none."], "structure": {"cell": {"a": 5.507, "c": 6.773}, "sites": [["Sr", "1a", 0, 0, 0], ["Sr", "2d", "1/3", "2/3", 0.3117], ["Cr", "2d", "1/3", "2/3", 0.8397], ["Mo", "1b", 0, 0, 0.5], ["O", "3e", 0.5, 0, 0], ["O", "6i", 0.1638, 0.8362, 0.6627]], "relaxed_in": "r²SCAN+U (U = 1 eV on Cr and 2.7 eV on Mo)", "starting_structure": "a calculated one from the Alexandria database"}, "values": {"band_gap_eV": 2.4, "gap_type": "indirect", "valence_top_at": "L", "conduction_bottom_at": "A", "least_direct_gap_eV": 2.45, "least_direct_gap_at": "L", "sizes_of_the_largest_moments_within_atomic_spheres_μB": {"Cr": 2.33}}, "ground_state": {"method": "r²SCAN+U", "program": "dft", "energy_above_hull_meV_per_atom": 0, "band_gap_eV": 1.44, "magnetic_order": "antiferromagnetic"}, "run_times": {"this_property": ["HSE06 single point with band energies (15 atoms, 36 k-points, bands at 3 k-points, spin-polarised): 42 s on 16 vCPUs (AMD EPYC)."]}}